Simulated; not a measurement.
{"formula": "Gd2Co3Ga9", "space_group": "Cmcm", "property": "relaxed structure and formation energy", "method": {"name": "r²SCAN", "program": "dft", "known_error": "On alloys and other crystals with few anions or none in our tests, it missed measured formation enthalpies by 0.05 eV per atom and volumes by 1.5% on average. Its competing phases and elements may have used any of our builds. Put on one zero, their energies agreed within 0.13 meV per atom in nine of ten, but about one magnetic run in fifty ended in another state."}, "notes": ["A learned potential took the relaxation's first steps, and DFT finished it. No distortion of lower symmetry was looked for, except any that an order of spins or orbitals brings, so the crystal may be unstable against one.", "The hull is built from a list of measured and predicted phases of these elements, in the same method. Most of those were relaxed by a learned potential and then loosely by DFT, which in a few left the potential's cell as it was.", "In our tests the cohesive energies of 22 transition metals missed by 0.4 eV per atom on average, and a compound carries its elements' errors in proportion.", "The states at the Fermi level are averaged over about 0.1 eV.", "A label such as Co1 counts that element's sites, in the structure's order.", "Our list of phases has no other structure of this formula, so none was compared.", "r²SCAN puts the magnetic metals Cr, Fe and Co too low in energy beside many of their compounds, so one that has been made can seem unstable, most of all where that element is among its competing phases. In our tests, the formation energies of CoSb, Co₂P, Zr₂Co, HfCo₂, FeGe, FeSi and Cr₃Si lay about 0.1 to 0.2 eV per atom above measured ones, but those of Pt's alloys with Cr or Fe (CrPt₃, FePt, FePt₃ and Fe₃Pt) lay about as far below.", "r²SCAN can choose the wrong magnetic order in a metal."], "caution": "Some of these results are doubtful; see the notes after them.", "structure": {"cell": {"a": 12.628, "b": 7.325, "c": 9.415}, "sites": [["Gd", "8g", 0.1647, 0.1672, 0.25], ["Co", "4a", 0, 0, 0], ["Co", "8e", 0.3293, 0, 0], ["Ga", "4c", 0, 0.8764, 0.25], ["Ga", "8f", 0, 0.336, 0.057], ["Ga", "8g", 0.1057, 0.5589, 0.25], ["Ga", "16h", 0.1657, 0.1684, 0.5695]], "relaxed_in": "r²SCAN", "before_relaxation": {"source": "a calculated one from the Materials Project", "space_group": "Cmcm", "cell": {"a": 12.615, "b": 7.328, "c": 9.413}, "sites": [["Gd", "8g", 0.1644, 0.1671, 0.25], ["Co", "4a", 0, 0, 0], ["Co", "8e", 0.3292, 0, 0], ["Ga", "4c", 0, 0.8762, 0.25], ["Ga", "8f", 0, 0.3357, 0.0564], ["Ga", "8g", 0.1058, 0.5583, 0.25], ["Ga", "16h", 0.1658, 0.1685, 0.5698]]}}, "values": {"formation_energy_eV_per_atom": -0.439, "energy_above_hull_meV_per_atom": 1, "cohesive_energy_eV_per_atom": 3.85, "band_gap_eV": 0.0, "states_at_fermi_level_per_eV_per_atom": 0.35, "unenhanced_sommerfeld_coefficient_mJ_per_K2_per_mol_of_atoms": 0.83, "density_g_per_cm3": 8.53, "volume_Å3_per_atom": 15.55, "magnetic_order": "antiferromagnetic", "kind_of_order_is_decided_in_this_method": false, "net_moment_μB_per_formula_unit": 0.0, "dimensions_of_bonding": 3, "is_polar": false, "nearest_neighbours_Å": {"Co–Ga": 2.49, "Gd–Ga": 2.96}, "neighbours": {"Gd": "11 Ga at 2.96 to 3.03 Å", "Co1 and Co2": "8 Ga at 2.49 to 2.53 Å", "Ga1 and Ga3": "2 Co at 2.52 to 2.53 Å, 6 Ga at 2.67 to 2.78 Å and 2 Gd at 2.96 to 3.01 Å", "Ga2": "3 Co (1 at 2.52 and 2 at 2.53 Å), 5 Ga (1 at 2.63, 2 at 2.70 and 2 at 2.78 Å) and 2 Gd at 3.03 Å", "Ga4": "3 Co (1 at 2.49, 1 at 2.51 and 1 at 2.52 Å), 5 Ga at 2.70 to 2.79 Å and 3 Gd (2 at 2.99 and 1 at 3.01 Å)"}, "shortest_distances_of_other_pairs_Å": {"Gd–Co": 3.37}, "lowest_mixture_of_other_formulas": [{"formula": "Gd4Co3Ga16", "space_group": "P4/mmm", "share_of_atoms": 0.657, "formation_energy_eV_per_atom": -0.499, "structure_is_from": "the Materials Project"}, {"formula": "CoGa", "space_group": "Pm-3m", "share_of_atoms": 0.257, "formation_energy_eV_per_atom": -0.189, "structure_is_from": "the Materials Project"}, {"formula": "GdGa2", "space_group": "P6/mmm", "share_of_atoms": 0.086, "formation_energy_eV_per_atom": -0.743, "structure_is_from": "the Materials Project"}], "energy_above_that_mixture_meV_per_atom": 1}, "notes_on_the_results": {"notes": ["The formation energy is relative to ferromagnetic hcp Gd, ferromagnetic fcc Co (lower in r²SCAN than its usual form) and α-Ga.", "The relaxed crystal is itself among the listed phases, one from the Materials Project, and the Materials Project or the COD lists a sample in its space group.", "The magnetic order is undecided, since the lowest states are too close to rank with confidence."]}, "run_times": {"relaxation_and_ground_state": ["The learned potential PET-OMat, first guess at the structure, which DFT may not use (28 atoms): 20 s on 4 vCPUs (Intel Xeon).", "r²SCAN single point, 13 runs (spin-polarised): from 75 s (28 atoms, 180 k-points, light settings) to 7.0 min (28 atoms, 240 k-points) on 4 vCPUs, summing to 39 min.", "r²SCAN single point, 3 runs (spin-polarised): from 2.3 min (56 atoms, 90 k-points, light settings) to 3.3 min (28 atoms, 240 k-points) on 16 vCPUs, summing to 8.3 min.", "r²SCAN single point, 4 runs (56 atoms, spin-polarised, light settings): from 6 s (72 k-points) to 6 s (64 k-points) on one H100 GPU, summing to 25 s.", "r²SCAN relaxation (28 atoms, 96 k-points, spin-polarised, 6 steps): 7 s on one H100 GPU.", "r²SCAN single point with band energies (56 atoms, 120 k-points, bands at 72 k-points, spin-polarised): 10 s on one H100 GPU.", "Together these used 4.8 vCPU-hours and 42 s of an H100."]}}